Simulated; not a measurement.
{"formula": "Ti6Co2Ni", "space_group": "Fmmm", "property": "magnetocrystalline anisotropy and orbital moments", "method": {"name": "r²SCAN with spin–orbit coupling, in the projected form, by second variation, summed by tetrahedra", "program": "dft", "known_error": "On 20 ferromagnetic metals in our tests, given their measured structures and orders, it had the measured easy direction for 16 and the anisotropy constant within a factor of two for 10, but another order can reverse its sign. r²SCAN has no unique form for spins that can tilt. On 60 random magnets with small cells, in the DFT code but with smearing, older PAW data and coarser k-meshes, the spin–orbit part in its multicollinear form, which we trust less, differed from the projected form's by a median of 21%, and had the other sign for 6. In the projected form, second variation came within 10% of self-consistent runs for 56 of the 58 of those that had both."}, "notes": ["The anisotropy is for 0 K, and includes the dipolar energy. We haven't tested the orbital moments against measurements.", "An element's sites are numbered as they come in the structure.", "The remaining notes are on the crystal's structure and ground state.", "r²SCAN puts the magnetic metals Cr, Fe and Co too low in energy beside many of their compounds, so one that has been made can seem unstable, most of all where that element is among its competing phases.", "r²SCAN can give a metal moments that are too large, or that the real one lacks, and can choose the wrong order."], "values": {"anisotropy_constant_MJ_per_m3": 0.0075, "anisotropy_energy_meV_per_magnetic_atom": 0.003, "easy_axis": "c", "hard_axis": "b", "direction_is_clear_of_the_k_point_error": true, "spin_magnetisation_T": 0.14, "orbital_moments_μB": {"spins along c": {"Ti1": -0.003, "Ti2": -0.007, "Co": 0.042, "Ni": 0.024}, "spins along a": {"Ti1": -0.005, "Ti2": -0.005, "Co": 0.042, "Ni": 0.024}}}, "structure": {"cell": {"a": 4.231, "b": 9.684, "c": 12.696}, "sites": [["Ti", "8h", 0, 0.3432, 0], ["Ti", "16m", 0, 0.1558, 0.1678], ["Co", "8i", 0, 0, 0.3345], ["Ni", "4a", 0, 0, 0]], "relaxed_in": "r²SCAN", "starting_structure": "a guess, made by putting other elements into another crystal's structure, and relaxing or resizing it with learned potentials"}, "ground_state": {"method": "r²SCAN", "program": "dft", "energy_above_hull_meV_per_atom": 17, "magnetic_order": "ferromagnetic"}, "notes_on_the_results": {"notes": ["Spin–orbit coupling is added to the collinear state by second variation. In r²SCAN the spin moments within atomic spheres are Ti1 −0.07, Ti2 −0.14, Co 1.29, Ni 0.39 μB. The magnetic atoms are taken to be those of Co.", "The easiest direction is c. Spins along a cost 0.0030 meV per magnetic atom more, and along b, the hardest, 0.0293. The barrier between the first two is K = 0.0075 MJ/m³, to within about 0.0025 from the k-points and how they are summed.", "In meV per magnetic atom, the energy along a less that along c is made of +0.0024 from spin–orbit coupling in second variation with smearing, +0.0004 from removing the smearing and +0.0003 from the dipolar fields between the atoms (without a sample's shape). Half the change in each element's spin–orbit energy is Ti +0.0004, Co +0.0017, Ni +0.0003. That splits what two elements cause together equally between them, and would add up to the first part if second order were exact.", "Orbital moments are means over a site's atoms, projected on orthogonalised (Löwdin) atomic orbitals, in second variation, and positive where parallel to the atom's spin.", "The anisotropy field 2|K|/M would be 0.131 T and the hardness 0.68, but no field, magnetic hardness or energy product is given as a value where μ₀M is under 0.2 T.", "The dipolar part is summed over the spin density of the run without spin–orbit coupling. It leaves out each atom's field on itself, taking an atom to be all the points that lie nearest to it.", "In its projected form, r²SCAN sees the spin density only along the direction that is being tested, so a tilt of the spins away from that direction has no exchange field.", "The finest k-mesh has 2,592 points. The directions' energies are summed on it by tetrahedra, which have no smearing but converge more slowly with the k-mesh. The density, the spin and orbital moments and the elements' shares have a Gaussian smearing of 0.1 eV. The PAW data and the cutoff, of 561 eV, are the defaults of the DFT code."]}, "run_times": {"this_property": ["r²SCAN single point (9 atoms, 324 k-points, spin-polarised): 89 s on 4 vCPUs (Intel Xeon).", "NumPy and SciPy, dipolar sum over the spin density: 10 s on 4 vCPUs (Intel Xeon).", "r²SCAN single point with force-theorem magnetic anisotropy, continued from the converged state (9 atoms, 324 k-points, 2,592-point k-mesh for the non-self-consistent bands, spin-polarised): 11 min on 4 vCPUs (Intel Xeon).", "Together these used 51 vCPU-minutes."]}}